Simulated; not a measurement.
{"formula": "Sc2IrO6", "space_group": "P4_2/mnm", "property": "surface energy and band edges", "of": {"face": "(1 0 0)", "termination": "O, with 2 O at 0.10 Å beneath it as cut"}, "method": {"name": "r²SCAN on a slab, with HSE06 for the band edges that are marked so", "program": "dft", "known_error": "Magnets with a gap are untested, and on ten faces of other crystals ionisation energies were on average 0.8 eV too low in r²SCAN and 0.4 eV off in HSE06, and up to 1.7 and 1.1 too low."}, "notes": ["The slab was started in the crystal's magnetic order, and no other was tried at the face.", "The moments are sizes, for each element's outermost atoms, however deep those lie. Each is within a sphere whose radius is about 0.4 of its atom's shortest bond, so a change in that bond at the face changes the value by that alone.", "The slab's atoms weren't shaken in DFT, so any distortion that orders the orbitals at the face may have been missed. In our tests with a U on six faces whose ions have a choice of orbitals, shaking lowered two surface energies, by 12 and 23%.", "The slab is bare and stoichiometric. A learned potential (PET-OMat) chose its cut and starting positions, from which r²SCAN relaxed it, with its middle held. A reconstruction may have been missed.", "The remaining notes are on the crystal's structure and ground state.", "The ground state's band edges weren't searched for again with spin–orbit coupling, so its gap with that may be too wide. The ground state's two gaps alone don't show whether spin–orbit coupling has inverted the bands.", "The magnetic orders were compared without spin–orbit coupling, which is strong on Ir, and can change which is lowest.", "r²SCAN can choose the wrong magnetic order, or give one to a crystal that really has none."], "caution": "Some of these results are doubtful; see the notes after them.", "structure": {"cell": {"a": 4.741, "c": 9.351}, "sites": [["Sc", "4e", 0, 0, 0.3332], ["Ir", "2a", 0, 0, 0], ["O", "4f", 0.2887, 0.2887, 0], ["O", "8j", 0.3097, 0.3097, 0.3467]], "relaxed_in": "r²SCAN", "starting_structure": "a calculated one from the Alexandria database", "slab": {"atoms": 180, "thickness_A": 23.7, "surface_cell": {"a": 9.35, "b": 9.48, "gamma": 90.0}}}, "values": {"surface_energy_J_per_m2": 1.34, "ionisation_energy_eV": 7.16, "electron_affinity_eV": 6.82, "ionisation_energy_hse06_eV": 8.19, "electron_affinity_hse06_eV": 6.67, "gap_at_face_eV": 0.34, "tensile_surface_stress_averaged_over_directions_N_per_m": 0.4, "outer_atoms_move_out_from_slab_middle_A": {"O": 0.06}, "moment_within_spheres_of_topmost_atoms_μB": {"Ir": 0.95}, "their_moment_within_spheres_in_the_crystal_μB": {"Ir": 1.1}}, "ground_state": {"method": "r²SCAN", "program": "dft", "energy_above_hull_meV_per_atom": 47, "magnetic_order": "antiferromagnetic"}, "notes_on_the_results": {"notes": ["The cut breaks 9.0 Sc–O (2.08 Å) and 4.5 Ir–O (1.93 to 1.94 Å) bonds per nm², for the two new faces together.", "The values leave out spin–orbit coupling, which takes the crystal's gap from 0.34 to 0.26 eV, and can move both band edges. If it inverts the bands, the real face may have states that cross the gap.", "The remaining notes are on the crystal's structure and ground state.", "Without a U, the gap in r²SCAN of a compound with moments on an open d shell can be several times too narrow."]}, "run_times": {"this_property": ["The learned potential PET-OMat, first guess at the structure, which DFT may not use (36 atoms): 17 s on 4 vCPUs (Intel Xeon).", "The learned potential PET-OMat, screening and relaxations of candidate slabs, 5 runs: from 8 s (at most 96 atoms) to 20 min (at most 200 atoms, 9 faces) on 16 vCPUs, summing to 31 min.", "r²SCAN relaxation in a fixed cell, 7 runs (spin-polarised, cell with vacuum): from 70 s (72 atoms, 16 k-points, 5 steps) to 7.6 min (180 atoms, 9 k-points, 6 steps) on 16 vCPUs, summing to 25 min.", "r²SCAN single point, 10 runs (spin-polarised): from 35 s (72 atoms, 9 k-points, cell with vacuum) to 9.4 min (108 atoms, 54 k-points, cell with vacuum) on 16 vCPUs, summing to 27 min.", "r²SCAN single point, 2 runs (36 atoms, spin-polarised): 37 s (100 k-points) and 40 s (72 k-points) on 4 vCPUs (AMD EPYC).", "r²SCAN single point with band energies, 5 runs (spin-polarised): from 9 s (36 atoms, 3×3×3 k-mesh, bands at 1 k-point) to 12 min (180 atoms, 9 k-points, bands at 12 k-points, cell with vacuum) on 16 vCPUs (Intel Xeon), summing to 30 min.", "HSE06 single point with band energies (36 atoms, 3×3×3 k-mesh, bands at 8 k-points, spin-polarised): 67 s on 32 vCPUs (AMD EPYC).", "HSE06 single point, 3 runs (spin-polarised, cell with vacuum): from 7.1 min (108 atoms, 4 k-points) to 11 min (72 atoms, 9 k-points) on 16 vCPUs, summing to 26 min.", "Together these used 37 vCPU-hours.", "These runs were for 3 cuts of its faces together."]}}